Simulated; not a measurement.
{"formula": "BaPtAl", "space_group": "Pnma", "property": "optical response and colour of a metal", "method": {"name": "r²SCAN", "program": "dft", "known_error": "In our tests on 21 metals, its reflectance near 633 nm missed the measured one by 4 percentage points in the median, but by 19 to 28 in copper, TiN and AuAl₂, and in an earlier test by 38 in VN."}, "notes": ["The spectrum is that of independent particles, without local fields or spin–orbit coupling. The free electrons' damping isn't calculated, but taken as 0.1 eV. The transitions between bands are smeared by 0.1 eV, and their lifetimes, which would smooth peaks and dips, are left out.", "A reflectance is a flat surface's at normal incidence, and the colour is that of its mirror reflection in daylight. They and ε are means over polarisations. The film is free-standing and has that mean ε, and the sunlight is AM1.5G. The sphere is far smaller than the wavelength, and a value for a range is a mean over photon energy.", "The lowest plasmon is taken as the first energy at which ε₁ rises through zero with an ε₂ under 2, or under 5 if that zero is sharp. The strongest peak of energy loss can lie far higher. Over 8 eV ε₁ often grazes zero, so the plasmon can be many eV wide, and another zero could have counted. Its energy hasn't been tested against measurement."], "caution": "The crystal's structure or ground state is in some doubt; see the notes after the results.", "structure": {"cell": {"a": 7.685, "b": 4.227, "c": 10.06}, "sites": [["Ba", "4c", 0.0333, 0.25, 0.1836], ["Pt", "4c", 0.3016, 0.25, 0.9209], ["Al", "4c", 0.1205, 0.25, 0.5321]], "relaxed_in": "r²SCAN", "starting_structure": "a guess, made by putting other elements into a known structure and scaling its cell"}, "values": {"unscreened_plasma_energy_of_free_electrons_eV": 2.95, "least_unscreened_plasma_energy_over_polarisations_eV": 2.39, "polarisation_of_plasmon_and_onset": "along b", "lowest_plasmon_eV": 9.86, "interband_onset_eV": null, "reflectance_percent": {"450 nm": 52, "550 nm": 55, "633 nm": 57, "650 nm": 58}, "permittivity_at_633_nm": {"ε1": -5.4, "ε2": 14}, "interband_ε2": {"0.5 eV": 58, "0.75 eV": 46, "1 eV": 38, "1.25 eV": 24, "1.5 eV": 19, "2 eV": 13, "3 eV": 4.9, "5 eV": 4.5}, "plasmonic_quality_−ε1/ε2_at_633_nm": 0.4, "colour_CIELAB": {"L*": 79, "a*": -1, "b*": 4, "C*": 4}, "sunlight_absorbed_by_an_opaque_piece_percent": 41, "daylight_through_a_10_nm_film_percent": 34, "width_of_hyperbolic_range_eV": 0.0, "absorption_of_a_small_sphere_in_water_um2_per_um3": {"400 to 700 nm": 29, "700 to 1350 nm": 6.1}, "mean_interband_ε2_from_800_to_2500_nm": 36}, "ground_state": {"method": "r²SCAN", "program": "dft", "energy_above_hull_meV_per_atom": 87, "magnetic_order": "none"}, "notes_on_the_results": {"notes": ["The free electrons' plasma energy is 2.95 eV (2.4 along a, 3.6 along b and 2.7 along c). The plasmon is given for light polarised along b, where the crystal conducts best. That polarisation's ε₁ first rises through zero at 7.39 eV, but with an ε₂ of 2.1 that is too damped to count as a plasmon. With such a loss a zero counts only if its width is under a fifth of its energy, and this one's width is 6.31 eV. The lowest zero that is sharp, or has little loss, is the plasmon at 9.86 eV.", "Up to 8 eV, the mean ε₂ of the transitions between bands has a local peak of 7.8 at 3.8 eV. For light polarised along b, the ε₂ of the transitions between bands is already over 1 at 0.3 eV, the lowest energy that is looked at, so no onset is given. A clear window, in which it stays under 1 just above the plasmon, is looked for only where the plasmon lies under 5 eV.", "At 633 nm, by axis, ε is −0.46 + 14i along a, −9.2 + 16i along b and −6.5 + 10i along c. Depending on the polarisation, it reflects 49% along a, 64% along b and 59% along c, a contrast of 15 points.", "Between 0.5 and 5 eV, a small sphere of it in water absorbs with its most prominent peak at 2.92 eV, where its cross-section for each volume is 51 μm² per μm³ and ε is −5.0 + 5.3i for the polarisation that absorbs most. By 5 eV that cross-section has risen further, to 93. The sphere's plasmon needs ε₁ near −3.5 and a small ε₂.", "From 5.91 eV to 7.27 eV, ε₁ is negative for one polarisation and positive for another, and that is the widest of several such stretches. But to count as hyperbolic it has to be larger in size than ε₂ in both, and no such range is 0.05 eV wide. Within that stretch it comes nearest at 7.12 eV, where ε is −0.29 + 2.7i along a, −0.16 + 2.3i along b and 0.32 + 3.3i along c.", "The remaining notes are on the crystal's structure and ground state.", "The crystal's relaxation moved far from the starting structure.", "The crystal lies 87 meV per atom above another structure of this formula, one built by analogy with a form of BaPtGa, in space group P2_13."]}, "run_times": {"this_property": ["r²SCAN single point with independent-particle optics (12 atoms, 168 k-points, 84-point k-mesh for the optics, 194 bands, k·p interpolation between the k-points): 3.3 min on 4 vCPUs (Intel Xeon)."]}}